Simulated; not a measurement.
{"formula": "Fr2CoCl5", "space_group": "I4mm", "property": "relaxed structure and formation energy", "method": {"name": "r²SCAN+U+rVV10 (U = 2.3 eV on Co)", "program": "dft", "known_error": "On oxides and halides with a U in our tests, it missed measured formation enthalpies by 0.03 eV per atom and volumes by 2% on average."}, "notes": ["The values with spin–orbit coupling rest on a further run, with no atom moved and the spins started along c. All the others leave it out.", "The hull is built from a list of measured and predicted phases of these elements, in the same method. Most of those were relaxed by a learned potential and then loosely by DFT, which in a few left the potential's cell as it was.", "The energies of the metals with a U, and of O₂, F₂ and Cl₂, each have a shift that is fitted to measured formation enthalpies.", "A label such as Cl1 counts that element's sites, in the structure's order.", "The formation energy is relative to bcc Fr (a calculated form, as the solid has never been made), Co's fitted energy and Cl₂'s fitted energy.", "Our list of phases has no other structure of this formula, so none was compared.", "Nearly all the compounds of Fr from which the hull is built are copies of like elements' compounds, so a missing competing phase is likelier than usual.", "Francium has no stable isotope, so this crystal is radioactive.", "In our tests on five chlorides and bromides, the gap in r²SCAN with a U was up to 1.5 eV too narrow.", "r²SCAN+U+rVV10 can choose the wrong magnetic order, or give one to a crystal that really has none."], "caution": "Some of these results are doubtful; see the notes after them.", "values": {"formation_energy_eV_per_atom": -1.507, "energy_above_hull_meV_per_atom": 72, "band_gap_eV": 0.66, "gap_is_direct": false, "least_direct_gap_eV": 0.94, "density_g_per_cm3": 4.22, "volume_Å3_per_atom": 33.56, "magnetic_order": "ferromagnetic", "kind_of_order_is_decided_in_this_method": true, "net_moment_μB_per_formula_unit": 2.0, "formation_energy_with_spin_orbit_eV_per_atom": -1.506, "band_gap_with_spin_orbit_eV": 0.63, "dimensions_of_bonding": 3, "is_polar": true, "nearest_neighbours_Å": {"Co–Cl": 2.26, "Fr–Cl": 3.61}, "neighbours": {"Fr": "10 Cl (4 at 3.61, 4 at 3.64 and 2 at 3.65 Å)", "Co": "5 Cl (4 at 2.26 and 1 at 2.34 Å) [CoCl₅ square pyramid]", "Cl1": "1 Co at 2.34 Å and 4 Fr at 3.65 Å", "Cl2": "1 Co at 2.26 Å and 4 Fr (2 at 3.61 and 2 at 3.64 Å)"}, "lowest_mixture_of_other_formulas": [{"formula": "Fr2CoCl4", "space_group": "Pnma", "share_of_atoms": 0.438, "formation_energy_eV_per_atom": -1.782, "structure_is_by_analogy": true}, {"formula": "FrCoCl3", "space_group": "P6_3/mmc", "share_of_atoms": 0.312, "formation_energy_eV_per_atom": -1.59, "structure_is_by_analogy": true}, {"formula": "FrCl3", "space_group": "Pnma", "share_of_atoms": 0.25, "formation_energy_eV_per_atom": -1.21, "structure_is_by_analogy": true}], "energy_above_that_mixture_meV_per_atom": 72}, "structure": {"cell": {"a": 7.29, "c": 10.103}, "sites": [["Fr", "4b", 0, 0.5, 0], ["Co", "2a", 0, 0, 0.2164], ["Cl", "2a", 0, 0, 0.9851], ["Cl", "8c", 0.2161, 0.2161, 0.2524]], "relaxed_in": "r²SCAN+U+rVV10 (U = 2.3 eV on Co)", "before_relaxation": {"source": "a guess, made by putting other elements into another crystal's structure, with its cell estimated from like compounds, by learned potentials and a fit to DFT's volumes", "space_group": "I4mm", "cell": {"a": 7.515, "c": 9.891}, "sites": [["Fr", "4b", 0, 0.5, 0], ["Co", "2a", 0, 0, 0.2142], ["Cl", "2a", 0, 0, 0.9804], ["Cl", "8c", 0.211, 0.211, 0.2493]]}}, "notes_on_the_results": {"notes": ["No distortion of lower symmetry was looked for, except any that an order of spins or orbitals brings, so the crystal may be unstable against one.", "The relaxed crystal is itself among the listed phases, one built by analogy with a form of Cs₂CoCl₅.", "Occupations of the d shells' natural orbitals, out of 1 for each spin, with U = 2.3 eV on Co: Co, majority 1.00 × 3, 0.99, 0.72 and minority 1.00, 0.99, 0.31, 0.17, 0.09.", "The electrons with a U may settle in several states, and this is the lowest that a search found in this cell. The orbitals with a U have less symmetry than the starting structure, and the atoms were free to follow.", "The band gap is indirect, from Γ to the zone-boundary point k = (0.5, 0.5, 0.5). Both edges of the gap belong to the majority spin. The least direct gap within one spin lies at a point near k = (0.17, 0.17, 0). Here k is in the reciprocal axes of the conventional cell."]}, "run_times": {"relaxation_and_ground_state": ["r²SCAN+U+rVV10 single point, 16 runs: from 17 s (8 atoms, 3×3×3 k-mesh, light settings) to 5.0 min (8 atoms, 48 k-points, spin-polarised) on 4 vCPUs, summing to 20 min.", "r²SCAN+U+rVV10 single point, 13 runs (spin-polarised): from 8 s (8 atoms, 3×3×3 k-mesh, light settings) to 17 min (32 atoms, 64 k-points) on 16 vCPUs (Intel Xeon), summing to 30 min.", "r²SCAN+U+rVV10 search for the lowest filling of the orbitals, 4 runs (spin-polarised, light settings): from 25 s (16 atoms, 4 k-points) to 5.0 min (8 atoms, 2×2×2 k-mesh) on 4 vCPUs, summing to 14 min.", "r²SCAN+U+rVV10 search for the lowest filling of the orbitals (8 atoms, 2×2×2 k-mesh, spin-polarised, light settings): 7 s on 16 vCPUs (Intel Xeon).", "r²SCAN+U+rVV10 relaxation, 11 runs: from 23 s (8 atoms, 144 k-points, 2 steps) to 12 min (8 atoms, 4×4×4 k-mesh, spin-polarised, 14 steps) on 16 vCPUs, summing to 29 min.", "r²SCAN+U+rVV10 relaxation (8 atoms, 45 k-points, 8 steps): 5.8 min on 4 vCPUs (Intel Xeon).", "r²SCAN+U+rVV10 single point with band energies, 3 runs (8 atoms, spin-polarised): from 29 s (48 k-points, bands at 18 k-points) to 4.1 min (256 k-points, bands at 95 k-points) on 16 vCPUs (Intel Xeon), summing to 6.3 min.", "r²SCAN+U+rVV10+SOC single point with band energies (8 atoms, 48 k-points, bands at 18 k-points): 2.5 min on 16 vCPUs (Intel Xeon).", "Together these used 21 vCPU-hours."]}}